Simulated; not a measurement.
{"formula": "Ca3Zn3Te2O12", "space_group": "Ia-3d", "property": "vacancy", "of": {"defect": "Zn vacancy", "charge": 0}, "method": {"name": "r²SCAN supercell, relaxed in a fixed cell", "program": "dft", "known_error": "In 25 pure metals the vacancy's energy was 0.3 eV from the measured one on average and up to 1.1 eV off, and five vacancies other than O's in compounds with a gap were 0.2 to 1.1 eV too low; no alloy or metallic compound was checked, and of magnetic compounds only two oxides, whose O vacancies were 0.3 and 0.9 eV too high."}, "notes": ["It is in a supercell of 80 atoms that repeats every 10.9 Å.", "In the compound the chemical potential of Zn is at most its element's, and wherever it is lower, the vacancy costs less by as much.", "Only the neutral defect was calculated, though in a crystal with a gap a charged one may cost less.", "The values leave out spin–orbit coupling.", "The remaining notes are on the crystal's structure and ground state.", "The gap in r²SCAN is typically 20 to 30% too narrow, by our tests."], "caution": "Some of these results are doubtful; see the notes after them.", "structure": {"cell": {"a": 12.575}, "sites": [["Ca", "24c", 0.125, 0, 0.25], ["Zn", "24d", 0.375, 0, 0.25], ["Te", "16a", 0, 0, 0], ["O", "96h", 0.0268, 0.0499, 0.6429]], "relaxed_in": "r²SCAN", "starting_structure": "a measured one from the Crystallography Open Database"}, "values": {"formation_energy_with_its_atom_put_in_its_element_eV": 6.92, "the_same_with_no_atom_moved_eV": 7.15, "element_as": "hcp Zn (space group P6_3/mmc)", "change_of_net_moment_muB": 2.0}, "ground_state": {"method": "r²SCAN", "program": "dft", "energy_above_hull_meV_per_atom": 0, "magnetic_order": "none"}, "notes_on_the_results": {"notes": ["Relaxing moves the nearest atoms: 4 O by 0.07 Å outwards.", "The crystal's gap in r²SCAN is 3.03 eV, and the vacancy leaves 1.0 electrons in it, about 0.2 eV above the valence band, and 2.0 empty states in it, about 0.3 eV above the valence band.", "Many real oxides, nitrides and halides trap a hole on one or two anions beside a cation's vacancy, and a functional without exact exchange tends to spread it. So such a vacancy's empty levels may lie much deeper in the gap, and nothing here shows that it is a shallow acceptor.", "A learned potential (PET-OMat) gave DFT its first guess, and found no other low minimum by pushing the atoms around this vacancy. Two further starting structures for DFT had a new bond between two of the vacancy's anions. Those gave no clearly lower form. Also relaxed: the same site from a starting structure with bonded anions, 0.61 eV higher (its largest move is O's 1.04 Å, its shortest new contact is O–O at 1.45 Å and its highest filled level lies about 0.9 eV above the valence band); the same site from a starting structure with bonded anions, 1.10 eV higher (its largest move is O's 0.79 Å, its shortest new contact is O–O at 1.47 Å and its highest filled level lies about 1.2 eV above the valence band)."]}, "run_times": {"this_property": ["The learned potential PET-OMat, relaxations of a supercell with a vacancy (79 atoms, 1 defect position): 2.0 min on 16 vCPUs (AMD EPYC).", "r²SCAN relaxation in a fixed cell, 5 runs (2×2×2 k-mesh): from 15 s (79 atoms, 5 steps) to 51 s (79 atoms, 9 steps) on 16 vCPUs (AMD EPYC), summing to 2.6 min.", "r²SCAN single point, 11 runs: from 11 s (80 atoms, 3×3×3 k-mesh) to 59 s (79 atoms, 2×2×2 k-mesh, spin-polarised) on 16 vCPUs (AMD EPYC), summing to 6.6 min.", "Together these used 3.0 vCPU-hours.", "Its runs, timed or not, include those on the perfect crystal, but not any shared ones behind its element's energy."]}}